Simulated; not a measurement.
{"molecule": "SiH3(NH2)", "what": "How aminosilane ionises, takes up an electron and breaks into ions, in the gas", "formula": "H5NSi", "ligands": {"NH2": "amido"}, "about": "Each species is calculated as one molecule in vacuum, in its lowest form found. Molecules are chosen to fill series, and some have never been made.", "series": ["The ions of MH3(NH2), in the gas", "The ions of Si(NH2)X3, in the gas", "The ions of SiH3X, in the gas", "The ions of SiHₙ(NH2), in the gas", "The ions of SiH₄₋ₙ(NH2)ₙ, in the gas", "Ions by the loss of H from MH3(NH2), in the gas", "Ions by the loss of X from Si(NH2)X3, in the gas", "Ions by the loss of H from SiH3X, in the gas", "Ions by the loss of H from SiHₙ(NH2), in the gas", "Ions by the loss of H from SiH₄₋ₙ(NH2)ₙ, in the gas", "Ions by the loss of NH2 from MH3(NH2), in the gas", "Ions by the loss of NH2 from Si(NH2)X3, in the gas", "Ions by the loss of X from SiH3X, in the gas", "Ions by the loss of NH2 from SiHₙ(NH2), in the gas", "Ions by the loss of NH2 from SiH₄₋ₙ(NH2)ₙ, in the gas"], "method": {"program": "PySCF 2.15.1, with density fitting. Our own code converges most of its orbitals, by direct minimisation, moves the atoms, and does some of its sums in a faster order.", "structures": "Relaxed in ωB97X-D3(BJ) and def2-TZVP (def2-SVP on C and H past 12 atoms), with core potentials beyond Kr, and with diffuse s and p functions for an anion. Differences of its forces gave the harmonic vibrations. Hirshfeld's charges and spins rest on spherical, spin-restricted Hartree–Fock atoms in their ground configurations, with fractional fillings.", "search": "A neutral's shapes, conformers and spins were searched with the learned potential OrbMol-v2, and then with DFT. Each ion was relaxed in its likely spins, first in def2-SVP, from the neutral's structure, from forms that the potential proposed and, with up to 8 atoms, from stretched and bent ones. It's the lowest form that any start reached, even if its bonds changed. Other isomers weren't searched for, and may lie lower.", "energies": "Differences of single points on those structures, with all electrons and scalar relativity (X2C), in x2c-TZVPPall with diffuse s, p and d functions (on H, x2c-TZVPall with a diffuse s). Each electronic state is the lowest found in ωB97X-D3(BJ), and the other methods start from it. Open shells are unrestricted, and so is a singlet where that was found to lower it. The main method is ωB97M-V, whose VV10 term is added after convergence, and B2GP-PLYP is a double hybrid. Each species has the spin that is lowest in ωB97M-V, unless all three other functionals put another lower. PBE0, and r²SCAN more so, tend to spread a hole or an extra electron too widely, which makes such ions too stable. An anion counts only if it holds its electron, in ωB97M-V and at its own structure, since the energy of one that doesn't depends on the basis.", "CCSD(T)": "On BHandHLYP's determinant of the same state, in x2c-QZVPPall with diffuse s to f functions (on H, x2c-TZVPPall with diffuse s and p). The empty orbitals are cut to the natural ones with fillings over about 10⁻⁴, and MP2 adds the rest. The valence is correlated, with the outer core of groups 1 to 12 and the filled d shell of groups 13 and 14. It isn't extrapolated to a complete basis.", "shared_terms": "Every method's value includes the same spin–orbit shift, from two-component X2C with Boettger's screening, in a split-valence basis, with 30% exact and 70% non-collinear Slater exchange, whose spin part is scaled where a transition metal's spin would otherwise change. In tests that scaling itself lowered a state by up to 0.14 eV (2% of an ionisation energy), and which states had it isn't recorded. The shift can also miss much of a degenerate level's lowering, which matters most in small radicals of heavy metals. Adiabatic values and thresholds are for 0 K, with the same unscaled zero-point energies. Vertical ones have none. An affinity is positive where the anion lies below the neutral.", "neutrals_whose_search_was_refined_in_PBE0-D3(BJ)_in_dft": ["SiH3(NH2)", "SiH2(NH2)", "SiH3", "NH2"]}, "checks_against_measurements": ["On 58 measured vertical ionisation energies of main-group molecules (all closed-shell, and mostly halides, hydrides and organics), ωB97M-V is off by a mean of 0.14 eV (1.3%), which passes the limit of 3% that was set beforehand, as do its trends. It had no case like this one, so this counts as unchecked.", "On 34 measured adiabatic ionisation energies of main-group molecules (mostly small hydrides, halides and alkyls, and none of Ga, In, Sn or Zn), ωB97M-V is off by a mean of 0.16 eV (1.6%), which passes the limit of 3% that was set beforehand, as do its trends. It had no case like this one, so this counts as unchecked.", "On 16 measured thresholds of dissociative ionisation (of halomethanes, three hydrides and three carbonyls), ωB97M-V is off by a mean of 0.25 eV (2.1%), which passes the limit of 3% that was set beforehand, as do its trends. It had no case like this one, so this counts as unchecked.", "Vertical affinities and the other thresholds have no check of their own."], "check_of_the_search": "120 of these molecules, of up to 25 atoms, were drawn at random and calculated again from other starts, with twice the search. Of 63 main-group ones, 59 kept their ionisation energies and adiabatic affinity within 0.05 eV (about 0.5% of an ionisation energy), and in 1 a value changed by over 0.2 eV or only one search found the ion. Of 57 with a transition metal, 54 kept their ionisation energies and adiabatic affinity within 0.05 eV (about 0.5% of an ionisation energy), and in none a value changed by over 0.2 eV or only one search found the ion.", "check_in_a_second_code": "Psi4 1.11 repeated ωB97M-V's single points for 56 small molecules drawn at random, from its own first guess and with no search for the electronic state. Of 99 adiabatic ionisation energies and affinities, 88 agree within 0.02 eV (about 0.2% of an ionisation energy, or 1% of an affinity), and 9 differ by over 0.1 eV. In 8 of those Psi4's total energies are the higher, as they would be if it stopped in a higher state. The median difference is 0.3 meV. ", "ionisation": {"vertical_ionisation_energy": {"eV": {"ωB97M-V": 9.99, "PBE0-D3(BJ)": 9.79, "r²SCAN-D4": 9.67, "B2GP-PLYP-D3(BJ)": 9.99, "CCSD(T)": 10.08}, "agreement": "They agree on its sign, and span 0.41 eV (4% of ωB97M-V's).", "of_which_eV": {"spin–orbit": 0.0}}, "adiabatic_ionisation_energy": {"eV": {"ωB97M-V": 9.48, "PBE0-D3(BJ)": 9.34, "r²SCAN-D4": 9.26, "B2GP-PLYP-D3(BJ)": 9.44, "CCSD(T)": 9.53}, "agreement": "They agree on its sign, and span 0.27 eV (3% of ωB97M-V's).", "of_which_eV": {"zero-point": -0.04, "spin–orbit": 0.0}}, "the_ion's_relaxation_from_the_neutral's_structure_in_ωB97M-V_eV": -0.48, "the_orbital_that_is_emptied_in_ωB97M-V": {"percent_on": {"N 2p": 76, "H 1s": 20}, "rms_radius_Å": 1.5, "without_that_electron_it_is_a": "doublet"}}, "attachment": {"notes": ["At the neutral's structure, SiH3(NH2)⁻ isn't bound in these calculations, so no vertical affinity is given.", "No form of SiH3(NH2)⁻ was found that holds its electron and lies less than 1 eV above SiH3(NH2), in ωB97X-D3(BJ) and without zero-point energy."]}, "breaking": {"a_threshold_is": "The least energy that an electron has to bring, for two parts at rest in their lowest forms. An ion can appear later than that, since no barrier or rate of breaking is calculated, and attachment happens only at the molecule's resonances, which aren't calculated either. A negative threshold means that the step gives out energy. To break a bond into neutrals or an ion pair, an electron usually has to excite the molecule first, which can take several eV more than the energy given. Only the breaks that are listed were calculated, and another, such as one within a ligand or the loss of H2 or HX, may need less.", "breaks": [{"parts": [{"species": "SiH2(NH2)", "name": "amidodihydridosilicon", "spins": {"SiH2(NH2)": "doublet", "SiH2(NH2)⁺": "singlet", "SiH2(NH2)⁻": "singlet"}, "in_ωB97M-V_eV": {"adiabatic ionisation energy": 6.57, "adiabatic electron affinity": 1.03}}, {"species": "H", "name": "hydrogen atom", "spins": {"H": "doublet", "H⁺": "singlet", "H⁻": "singlet"}, "in_ωB97M-V_eV": {"adiabatic ionisation energy": 13.45, "adiabatic electron affinity": 0.76}}], "thresholds": [{"bond dissociation energy at 0 K": "SiH3(NH2) → SiH2(NH2) + H", "eV": {"ωB97M-V": 3.86, "PBE0-D3(BJ)": 3.63, "r²SCAN-D4": 3.63, "B2GP-PLYP-D3(BJ)": 3.76, "CCSD(T)": 3.86}, "agreement": "They agree on its sign, and span 0.23 eV (6% of ωB97M-V's).", "of_which_eV": {"zero-point": -0.26, "spin–orbit": 0.0}}, {"dissociative ionisation": "e⁻ + SiH3(NH2) → SiH2(NH2)⁺ + H + 2 e⁻", "eV": {"ωB97M-V": 10.44, "PBE0-D3(BJ)": 10.43, "r²SCAN-D4": 10.48, "B2GP-PLYP-D3(BJ)": 10.39, "CCSD(T)": 10.52}, "agreement": "They agree on its sign, and span 0.13 eV (1% of ωB97M-V's).", "of_which_eV": {"zero-point": -0.2, "spin–orbit": 0.0}, "dissociation_energy_of_SiH3(NH2)⁺_into_these_in_ωB97M-V_eV": 0.96}, {"dissociative ionisation": "e⁻ + SiH3(NH2) → SiH2(NH2) + H⁺ + 2 e⁻", "eV": {"ωB97M-V": 17.32, "PBE0-D3(BJ)": 17.27, "r²SCAN-D4": 17.24, "B2GP-PLYP-D3(BJ)": 17.34, "CCSD(T)": 17.46}, "agreement": "They agree on its sign, and span 0.22 eV (1% of ωB97M-V's).", "of_which_eV": {"zero-point": -0.26, "spin–orbit": 0.0}, "dissociation_energy_of_SiH3(NH2)⁺_into_these_in_ωB97M-V_eV": 7.84}, {"dissociative attachment": "e⁻ + SiH3(NH2) → SiH2(NH2)⁻ + H", "eV": {"ωB97M-V": 2.83, "PBE0-D3(BJ)": 2.77, "r²SCAN-D4": 2.83, "B2GP-PLYP-D3(BJ)": 2.92, "CCSD(T)": 2.87}, "agreement": "They agree on its sign, and span 0.15 eV (5% of ωB97M-V's).", "of_which_eV": {"zero-point": -0.3, "spin–orbit": 0.0}}, {"dissociative attachment": "e⁻ + SiH3(NH2) → SiH2(NH2) + H⁻", "eV": {"ωB97M-V": 3.1, "PBE0-D3(BJ)": 3.05, "r²SCAN-D4": 2.95, "B2GP-PLYP-D3(BJ)": 3.25, "CCSD(T)": 3.14}, "agreement": "They agree on its sign, and span 0.30 eV (10% of ωB97M-V's).", "of_which_eV": {"zero-point": -0.26, "spin–orbit": 0.0}}, {"ion pair": "e⁻ + SiH3(NH2) → SiH2(NH2)⁺ + H⁻ + e⁻", "eV": {"ωB97M-V": 9.67, "PBE0-D3(BJ)": 9.84, "r²SCAN-D4": 9.8, "B2GP-PLYP-D3(BJ)": 9.88, "CCSD(T)": 9.8}, "agreement": "They agree on its sign, and span 0.21 eV (2% of ωB97M-V's).", "of_which_eV": {"zero-point": -0.2, "spin–orbit": 0.0}}]}, {"parts": [{"species": "SiH3", "name": "silyl radical", "spins": {"SiH3": "doublet", "SiH3⁺": "singlet", "SiH3⁻": "singlet"}, "in_ωB97M-V_eV": {"adiabatic ionisation energy": 7.97, "adiabatic electron affinity": 1.45}}, {"species": "NH2", "name": "amino radical", "spins": {"NH2": "doublet", "NH2⁺": "triplet", "NH2⁻": "singlet"}, "in_ωB97M-V_eV": {"adiabatic ionisation energy": 11.11, "adiabatic electron affinity": 0.67}}], "thresholds": [{"bond dissociation energy at 0 K": "SiH3(NH2) → SiH3 + NH2", "eV": {"ωB97M-V": 4.4, "PBE0-D3(BJ)": 4.17, "r²SCAN-D4": 4.05, "B2GP-PLYP-D3(BJ)": 4.31, "CCSD(T)": 4.33}, "agreement": "They agree on its sign, and span 0.35 eV (8% of ωB97M-V's).", "of_which_eV": {"zero-point": -0.27, "spin–orbit": 0.0}}, {"dissociative ionisation": "e⁻ + SiH3(NH2) → SiH3⁺ + NH2 + 2 e⁻", "eV": {"ωB97M-V": 12.37, "PBE0-D3(BJ)": 12.4, "r²SCAN-D4": 12.39, "B2GP-PLYP-D3(BJ)": 12.32, "CCSD(T)": 12.43}, "agreement": "They agree on its sign, and span 0.11 eV (1% of ωB97M-V's).", "of_which_eV": {"zero-point": -0.25, "spin–orbit": 0.0}, "dissociation_energy_of_SiH3(NH2)⁺_into_these_in_ωB97M-V_eV": 2.9}, {"dissociative ionisation": "e⁻ + SiH3(NH2) → SiH3 + NH2⁺ + 2 e⁻", "eV": {"ωB97M-V": 15.51, "PBE0-D3(BJ)": 15.27, "r²SCAN-D4": 15.14, "B2GP-PLYP-D3(BJ)": 15.39, "CCSD(T)": 15.46}, "agreement": "They agree on its sign, and span 0.37 eV (2% of ωB97M-V's).", "of_which_eV": {"zero-point": -0.33, "spin–orbit": 0.0}, "dissociation_energy_of_SiH3(NH2)⁺_into_these_in_ωB97M-V_eV": 6.03}, {"dissociative attachment": "e⁻ + SiH3(NH2) → SiH3⁻ + NH2", "eV": {"ωB97M-V": 2.95, "PBE0-D3(BJ)": 2.86, "r²SCAN-D4": 2.78, "B2GP-PLYP-D3(BJ)": 3.06, "CCSD(T)": 2.96}, "agreement": "They agree on its sign, and span 0.28 eV (9% of ωB97M-V's).", "of_which_eV": {"zero-point": -0.32, "spin–orbit": 0.0}}, {"dissociative attachment": "e⁻ + SiH3(NH2) → SiH3 + NH2⁻", "eV": {"ωB97M-V": 3.73, "PBE0-D3(BJ)": 3.63, "r²SCAN-D4": 3.52, "B2GP-PLYP-D3(BJ)": 3.66, "CCSD(T)": 3.61}, "agreement": "They agree on its sign, and span 0.21 eV (6% of ωB97M-V's).", "of_which_eV": {"zero-point": -0.28, "spin–orbit": 0.0}}, {"ion pair": "e⁻ + SiH3(NH2) → SiH3⁺ + NH2⁻ + e⁻", "eV": {"ωB97M-V": 11.7, "PBE0-D3(BJ)": 11.86, "r²SCAN-D4": 11.86, "B2GP-PLYP-D3(BJ)": 11.68, "CCSD(T)": 11.71}, "agreement": "They agree on its sign, and span 0.18 eV (2% of ωB97M-V's).", "of_which_eV": {"zero-point": -0.26, "spin–orbit": 0.0}}]}], "notes": ["In ωB97M-V the lowest dissociative ionisation here is e⁻ + SiH3(NH2) → SiH2(NH2)⁺ + H + 2 e⁻, at 10.44 eV. It's the lowest in the other methods too.", "In ωB97M-V the lowest dissociative attachment here is e⁻ + SiH3(NH2) → SiH2(NH2)⁻ + H, at 2.83 eV. Another is lower in r²SCAN-D4."]}, "structures": [{"species": "SiH3(NH2)", "spin": "singlet", "in_ωB97X-D3(BJ)": {"parts": [{"part": "Si", "count": 1, "Hirshfeld_charge_e": 0.34}, {"part": "H", "count": 3, "distances_Å": {"Si–H": 1.483}, "Hirshfeld_charge_e": -0.08}, {"part": "NH2", "count": 1, "distances_Å": {"Si–N": 1.724}, "Hirshfeld_charge_e": -0.09}], "angles_degrees": {"H–Si–H": [107, 111], "H–Si–N": [108, 116]}, "zero_point_energy_eV": 1.379, "harmonic_wavenumbers_cm⁻¹": "176 384 631 715 853 922 944 997 1002 1597 2203 2253 2254 3612 3701", "atoms_Å": "Si 0.000 0.000 0.000; H -0.468 -1.001 -0.990; H 0.238 1.310 -0.655; H -1.096 0.191 0.992; N 1.500 -0.552 0.647; H 2.067 0.070 1.200; H 1.586 -1.502 0.972"}}, {"species": "SiH3(NH2)⁺", "spin": "doublet", "⟨S²⟩_in_ωB97M-V": 0.76, "starts_relaxed": {"by the learned potential": 24, "by DFT": 8}, "in_ωB97X-D3(BJ)": {"parts": [{"part": "Si", "count": 1, "Hirshfeld_charge_e": 0.54, "Hirshfeld_spin": 0.06}, {"part": "H", "count": 1, "distances_Å": {"Si–H": 1.482}, "Hirshfeld_charge_e": 0.0, "Hirshfeld_spin": 0.06}, {"part": "H", "count": 2, "distances_Å": {"Si–H": 1.469}, "Hirshfeld_charge_e": -0.01, "Hirshfeld_spin": 0.01}, {"part": "NH2", "count": 1, "distances_Å": {"Si–N": 1.845}, "Hirshfeld_charge_e": 0.48, "Hirshfeld_spin": 0.86}], "angles_degrees": {"H–Si–H": [115, 118], "H–Si–N": [98, 104]}, "zero_point_energy_eV": 1.337, "harmonic_wavenumbers_cm⁻¹": "110 449 544 602 799 839 895 910 937 1566 2246 2329 2354 3450 3544", "atoms_Å": "Si 0.000 0.000 0.000; H -0.251 -0.815 -1.212; H 0.401 1.389 -0.259; H -0.917 -0.256 1.119; N 1.569 -0.810 0.535; H 1.606 -1.637 1.137; H 2.496 -0.524 0.210"}}], "run_times": ["ωB97X-D3(BJ) relaxations of a neutral species, with its vibrations, and its single points in four functionals and with spin–orbit coupling, and its ions at that structure, its Hartree–Fock orbitals and its dipole in small fields, in PySCF, 5 runs (1 to 7 atoms): 6 to 122 s each on 4 vCPUs (AMD EPYC, Intel Xeon).", "CCSD(T) in a quadruple-zeta basis, in PySCF, 14 runs (1 to 7 atoms): 4 to 47 s each on 4 vCPUs (AMD EPYC, Intel Xeon).", "search over the ions' shapes, conformers and spins, with the learned potential OrbMol-v2, 4 runs (3 to 7 atoms): 14 to 19 s each on 4 vCPUs (AMD EPYC).", "ωB97X-D3(BJ) relaxations of a cation, with its vibrations, and its single points in four functionals and with spin–orbit coupling, in PySCF, 5 runs (1 to 7 atoms): 4 to 133 s each on 4 vCPUs (AMD EPYC).", "ωB97X-D3(BJ) relaxations of an anion, in PySCF (7 atoms): 131 s on 4 vCPUs (AMD EPYC).", "ωB97X-D3(BJ) relaxations of an anion, with its vibrations, and its single points in four functionals and with spin–orbit coupling, in PySCF, 4 runs (1 to 6 atoms): 4 to 126 s each on 4 vCPUs (AMD EPYC)."]}